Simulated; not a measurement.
{"formula": "Ag2Si2O5", "space_group": "Pbcn", "property": "orbital make-up of the electronic states", "method": {"name": "r²SCAN, with Löwdin's projections of the states", "program": "our DFT code", "known_error": "In our tests on 61 crystals, our DFT code and VASP agreed within 0.05 eV on a centre and 1 point on a share nine times in ten, but another choice of orbitals often changes a share by 10 to 60% of itself, and typically moves a centre by 0.1 eV, or by 0.3 for an early metal's d and 0.7 for a metal's p."}, "notes": ["Our DFT code projects the states on free atoms' orbitals, made orthogonal by Löwdin's method, and our own script averages over energy, so counts and shares are approximate.", "A shell's centre is the mean energy of the middle 80% of its filled states, over all its element's atoms, and its marks are the means around their 10% and 90% points. Its count includes its share of the bonds, so a formally empty shell has one too.", "What a shell has below the lowest energy that is counted, as in the 2s bands of N, O and F, is left out, so its count can be short.", "Energies are from the valence-band top, and states are counted down to −12 eV. A shell may have gaps between its marks, so its centre is a mean and needn't be a level. Weight in a distant band can pull a mark far out, and the centre too.", "The shares of the highest filled and the lowest empty state are means over any states that are degenerate with them. Those within 0.3 eV can differ, since a flatter band nearby can outweigh that state.", "The remaining notes are on the crystal's structure and ground state.", "r²SCAN puts Cu's and Ag's filled d levels too high, so such a compound's gap is typically 0.8 to 1.5 eV too narrow, and can close."], "caution": "Some of these results are doubtful; see the notes after them.", "structure": {"cell": {"a": 6.337, "b": 4.922, "c": 16.201}, "sites": [["Ag", "8d", 0.1163, 0.2285, 0.0384], ["Si", "8d", 0.1076, 0.2352, 0.8381], ["O", "4c", 0, 0.7037, 0.25], ["O", "8d", 0.0453, 0.3041, 0.586], ["O", "8d", 0.1751, 0.0855, 0.3434]], "relaxed_in": "r²SCAN", "starting_structure": "a calculated one from the Materials Cloud three-dimensional crystals database, as copied in the data set Massive Atomic Diversity"}, "values": {"filled_shells": {"Ag 4d": {"electrons_per_atom": 9.9, "centre_eV": -1.78, "lower_mark_eV": -3.6, "upper_mark_eV": -0.5}, "Si 3p": {"electrons_per_atom": 0.9, "centre_eV": -5.81, "lower_mark_eV": -8.3, "upper_mark_eV": -2.7}, "O 2p": {"electrons_per_atom": 5.2, "centre_eV": -3.98, "lower_mark_eV": -7.7, "upper_mark_eV": -1.1}}, "shares_within_0.3_eV_of_the_valence_band_top_percent": {"Ag 4d": 58, "O 2p": 37, "Si 3p": 1, "the rest": 3}, "shares_within_0.3_eV_of_the_conduction_band_bottom_percent": {"O 2p": 13, "Ag 4d": 7, "Si 3p": 1, "the rest": 79}, "shares_of_the_highest_filled_state_percent": {"Ag 4d": 54, "O 2p": 43, "Si 3p": 2, "the rest": 2}, "shares_of_the_lowest_empty_state_percent": {"O 2p": 10, "Ag 4d": 8, "the rest": 82}}, "ground_state": {"method": "r²SCAN", "program": "our DFT code", "energy_above_hull_meV_per_atom": 40, "magnetic_order": "none"}, "notes_on_the_results": {"notes": ["The rest of the states lies in shells that aren't named, such as most elements' outer s, or in no orbital, as between the atoms. At the conduction-band bottom it is so large that the named shells are a poor description. Most metals' empty p shells aren't projected on, so their neighbours' counts and shares take in part of that weight."]}, "run_times": {"this_property": ["Our DFT code, r²SCAN single point with density of states (36 atoms, 60 k-points, 396-point k-mesh for the density of states): 52 s on 16 vCPUs (AMD EPYC)."]}}